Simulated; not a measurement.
{"material": "amorphous Hf₀.₈Zr₀.₂O₂ on GaN", "family": "amorphous insulators on GaN and silicon carbide", "design": {"channel": "GaN", "host": "Hf", "guest": "Zr", "share": 0.2, "nitrogen": 0}, "what": "one periodic stack of amorphous Hf₀.₈Zr₀.₂O₂ and GaN(0001), with two interfaces", "formula": "Ga120Hf28Zr7H18N120O79", "method": "Quenched from the melt with the learned potential PET-MAD, and partly relaxed in r²SCAN with the channel's inner planes held. The barriers use this stack's line-up, HSE06 edges for the channel, and dielectric-dependent PBE0 edges for the vibrating glass. The channel is two mirrored halves, whose backs are capped with hydrogen and face each other across a gap.", "check_against_measurements": {"summary": "Barriers for holes were compared with 18 photoemission values from three groups, mostly of simple oxides on GaN. A change of insulator within one group's values was 0.63 eV off, against 1.03 eV for predicting no change, but among the metal oxides alone it was hardly better than predicting no change. Barriers for electrons failed the same check (1.6 eV off, no better than no change), and oxynitrides, the interface's own dipole and the other properties are unchecked.", "properties": {"barrier for holes": {"bar": "missed, with an error in a change of 0.63 eV, where 0.5 was allowed and predicting no change gives 1.03", "least_change_taken_as_resolved": "0.65 eV"}}, "failed": {"barrier for electrons": "an error in a change of 1.63 eV, against a bar of 0.50 and 1.60 for predicting no change"}}, "caveats": ["The hybrid's gaps of these glasses can miss those of real films by about 2 eV either way. Silica's is 9.9 eV against a measured 8.9 (Afanas'ev and Stesmans, 2000), and MgO's barriers on GaN are 2.3 eV for holes and 0.1 for electrons, against a measured 1.2 and 2.8 (Supardan and colleagues, 2019)."], "caution": "Some of these results are doubtful; see the notes after them.", "against_photoemission": "This very pair wasn't compared. In the check's HfO₂ on GaN, the barrier for holes is 0.31 eV above the median of 2 series of measurements (whose values span 1.3 eV). This design may miss by another amount.", "quench_ps": 13.8, "barriers_ev": {"electrons": 2.089, "holes": 0.822}, "r2scan_gap_at_one_k_point_ev": 2.323, "largest_force_left_ev_angstrom": 0.036, "structure_from_learned_potential": {"lattice_angstrom": [[9.567, 5.524, 0.0], [-9.567, 5.524, 0.0], [0.0, 0.0, 44.732]], "sites_fractional": [["Ga", 0.9996, 0.4982, 0.6276], ["Ga", 0.1608, 0.8293, 0.6245], ["Ga", 0.9924, 0.9976, 0.6272], ["Ga", 0.1595, 0.3302, 0.6272], ["Ga", 0.3277, 0.6674, 0.6263], ["Ga", 0.3266, 0.1662, 0.6274], ["Ga", 0.4918, 0.4971, 0.628], ["Ga", 0.6654, 0.8332, 0.626], ["Ga", 0.4985, 0.0035, 0.6261], ["Ga", 0.6593, 0.3364, 0.6251], ["Ga", 0.8288, 0.665, 0.6283], ["Ga", 0.828, 0.1725, 0.6281], ["N", 0.1622, 0.6644, 0.6115], ["N", 0.33, 0.0004, 0.6133], ["N", 0.1593, 0.1633, 0.6128], ["N", 0.3272, 0.4997, 0.6136], ["N", 0.4977, 0.8346, 0.613], ["N", 0.4898, 0.332, 0.6119], ["N", 0.66, 0.6638, 0.6131], ["N", 0.8294, 0.0043, 0.6137], ["N", 0.6622, 0.1692, 0.6121], ["N", 0.8331, 0.5001, 0.6134], ["N", 0.9934, 0.8318, 0.6125], ["N", 0.9959, 0.332, 0.6124], ["Ga", 0.1659, 0.6657, 0.5685], ["Ga", 0.3334, 0.0007, 0.5691], ["Ga", 0.1657, 0.1662, 0.5693], ["Ga", 0.3327, 0.4997, 0.5696], ["Ga", 0.4998, 0.8335, 0.5691], ["Ga", 0.4982, 0.3332, 0.5688], ["Ga", 0.6657, 0.6657, 0.5694], ["Ga", 0.8334, 0.0013, 0.5695], ["Ga", 0.6667, 0.1671, 0.5689], ["Ga", 0.8342, 0.5006, 0.5695], ["Ga", 0.9984, 0.833, 0.5691], ["Ga", 0.9996, 0.3332, 0.5692], ["N", 0.0, 0.5, 0.5549], ["N", 0.1667, 0.8333, 0.5549], ["N", 0.0, 0.0, 0.5549], ["N", 0.1667, 0.3333, 0.5549], ["N", 0.3333, 0.6667, 0.5549], ["N", 0.3333, 0.1667, 0.5549], ["N", 0.5, 0.5, 0.5549], ["N", 0.6667, 0.8333, 0.5549], ["N", 0.5, 0.0, 0.5549], ["N", 0.6667, 0.3333, 0.5549], ["N", 0.8333, 0.6667, 0.5549], ["N", 0.8333, 0.1667, 0.5549], ["Ga", 0.0, 0.5, 0.5111], ["Ga", 0.1667, 0.8333, 0.5111], ["Ga", 0.0, 0.0, 0.5111], ["Ga", 0.1667, 0.3333, 0.5111], ["Ga", 0.3333, 0.6667, 0.5111], ["Ga", 0.3333, 0.1667, 0.5111], ["Ga", 0.5, 0.5, 0.5111], ["Ga", 0.6667, 0.8333, 0.5111], ["Ga", 0.5, 0.0, 0.5111], ["Ga", 0.6667, 0.3333, 0.5111], ["Ga", 0.8333, 0.6667, 0.5111], ["Ga", 0.8333, 0.1667, 0.5111], ["N", 0.1667, 0.6667, 0.4968], ["N", 0.3333, 1.0, 0.4968], ["N", 0.1667, 0.1667, 0.4968], ["N", 0.3333, 0.5, 0.4968], ["N", 0.5, 0.8333, 0.4968], ["N", 0.5, 0.3333, 0.4968], ["N", 0.6667, 0.6667, 0.4968], ["N", 0.8333, 1.0, 0.4968], ["N", 0.6667, 0.1667, 0.4968], ["N", 0.8333, 0.5, 0.4968], ["N", 0.0, 0.8333, 0.4968], ["N", 1.0, 0.3333, 0.4968], ["Ga", 0.1667, 0.6667, 0.4531], ["Ga", 0.3333, 1.0, 0.4531], ["Ga", 0.1667, 0.1667, 0.4531], ["Ga", 0.3333, 0.5, 0.4531], ["Ga", 0.5, 0.8333, 0.4531], ["Ga", 0.5, 0.3333, 0.4531], ["Ga", 0.6667, 0.6667, 0.4531], ["Ga", 0.8333, 1.0, 0.4531], ["Ga", 0.6667, 0.1667, 0.4531], ["Ga", 0.8333, 0.5, 0.4531], ["Ga", 0.0, 0.8333, 0.4531], ["Ga", 1.0, 0.3333, 0.4531], ["N", 0.0, 0.5, 0.4387], ["N", 0.1667, 0.8333, 0.4387], ["N", 0.0, 0.0, 0.4387], ["N", 0.1667, 0.3333, 0.4387], ["N", 0.3333, 0.6667, 0.4387], ["N", 0.3333, 0.1667, 0.4387], ["N", 0.5, 0.5, 0.4387], ["N", 0.6667, 0.8333, 0.4387], ["N", 0.5, 0.0, 0.4387], ["N", 0.6667, 0.3333, 0.4387], ["N", 0.8333, 0.6667, 0.4387], ["N", 0.8333, 0.1667, 0.4387], ["Ga", 0.0, 0.5, 0.395], ["Ga", 0.1667, 0.8333, 0.395], ["Ga", 0.0, 0.0, 0.395], ["Ga", 0.1667, 0.3333, 0.395], ["Ga", 0.3333, 0.6667, 0.395], ["Ga", 0.3333, 0.1667, 0.395], ["Ga", 0.5, 0.5, 0.395], ["Ga", 0.6667, 0.8333, 0.395], ["Ga", 0.5, 0.0, 0.395], ["Ga", 0.6667, 0.3333, 0.395], ["Ga", 0.8333, 0.6667, 0.395], ["Ga", 0.8333, 0.1667, 0.395], ["N", 0.1667, 0.6667, 0.3807], ["N", 0.3333, 1.0, 0.3807], ["N", 0.1667, 0.1667, 0.3807], ["N", 0.3333, 0.5, 0.3807], ["N", 0.5, 0.8333, 0.3807], ["N", 0.5, 0.3333, 0.3807], ["N", 0.6667, 0.6667, 0.3807], ["N", 0.8333, 1.0, 0.3807], ["N", 0.6667, 0.1667, 0.3807], ["N", 0.8333, 0.5, 0.3807], ["N", 0.0, 0.8333, 0.3807], ["N", 1.0, 0.3333, 0.3807], ["H", 0.3333, 1.0, 0.3579], ["H", 0.1667, 0.1667, 0.3579], ["H", 0.3333, 0.5, 0.3579], ["H", 0.5, 0.8333, 0.3579], ["H", 0.6667, 0.6667, 0.3579], ["H", 0.6667, 0.1667, 0.3579], ["H", 0.8333, 0.5, 0.3579], ["H", 0.0, 0.8333, 0.3579], ["H", 1.0, 0.3333, 0.3579], ["Ga", 0.0003, 0.4954, 0.0076], ["Ga", 0.1697, 0.8264, 0.0012], ["Ga", 0.0031, 0.9948, 0.0001], ["Ga", 0.168, 0.3313, 0.9989], ["Ga", 0.34, 0.6611, 0.0003], ["Ga", 0.3348, 0.1646, 0.0003], ["Ga", 0.4974, 0.4955, 0.9985], ["Ga", 0.6729, 0.8332, 0.0], ["Ga", 0.5034, 0.9964, 0.999], ["Ga", 0.6667, 0.3289, 0.9989], ["Ga", 0.832, 0.6633, 0.9978], ["Ga", 0.8346, 0.1647, 0.0029], ["N", 0.1708, 0.6615, 0.0144], ["N", 0.3357, 0.9972, 0.0135], ["N", 0.168, 0.1644, 0.0135], ["N", 0.3334, 0.4947, 0.0149], ["N", 0.5036, 0.8308, 0.0142], ["N", 0.4999, 0.3306, 0.014], ["N", 0.6648, 0.6615, 0.0134], ["N", 0.8397, 0.9989, 0.0154], ["N", 0.6641, 0.1639, 0.015], ["N", 0.8335, 0.4976, 0.0135], ["N", 0.0018, 0.8258, 0.0143], ["N", 0.0036, 0.3312, 0.0156], ["Ga", 0.169, 0.6676, 0.059], ["Ga", 0.3346, 0.0005, 0.0578], ["Ga", 0.1668, 0.1664, 0.0577], ["Ga", 0.3338, 0.4992, 0.058], ["Ga", 0.5011, 0.8336, 0.0578], ["Ga", 0.4998, 0.3334, 0.0576], ["Ga", 0.6659, 0.6657, 0.0573], ["Ga", 0.8342, 0.9992, 0.0585], ["Ga", 0.6654, 0.1663, 0.0581], ["Ga", 0.8313, 0.5, 0.0583], ["Ga", 0.9997, 0.8321, 0.0578], ["Ga", 0.001, 0.3317, 0.0593], ["N", 0.0, 0.5, 0.0724], ["N", 0.1667, 0.8333, 0.0724], ["N", 0.0, 0.0, 0.0724], ["N", 0.1667, 0.3333, 0.0724], ["N", 0.3333, 0.6667, 0.0724], ["N", 0.3333, 0.1667, 0.0724], ["N", 0.5, 0.5, 0.0724], ["N", 0.6667, 0.8333, 0.0724], ["N", 0.5, 0.0, 0.0724], ["N", 0.6667, 0.3333, 0.0724], ["N", 0.8333, 0.6667, 0.0724], ["N", 0.8333, 0.1667, 0.0724], ["Ga", 0.0, 0.5, 0.1161], ["Ga", 0.1667, 0.8333, 0.1161], ["Ga", 0.0, 0.0, 0.1161], ["Ga", 0.1667, 0.3333, 0.1161], ["Ga", 0.3333, 0.6667, 0.1161], ["Ga", 0.3333, 0.1667, 0.1161], ["Ga", 0.5, 0.5, 0.1161], ["Ga", 0.6667, 0.8333, 0.1161], ["Ga", 0.5, 0.0, 0.1161], ["Ga", 0.6667, 0.3333, 0.1161], ["Ga", 0.8333, 0.6667, 0.1161], ["Ga", 0.8333, 0.1667, 0.1161], ["N", 0.1667, 0.6667, 0.1304], ["N", 0.3333, 1.0, 0.1304], ["N", 0.1667, 0.1667, 0.1304], ["N", 0.3333, 0.5, 0.1304], ["N", 0.5, 0.8333, 0.1304], ["N", 0.5, 0.3333, 0.1304], ["N", 0.6667, 0.6667, 0.1304], ["N", 0.8333, 1.0, 0.1304], ["N", 0.6667, 0.1667, 0.1304], ["N", 0.8333, 0.5, 0.1304], ["N", 0.0, 0.8333, 0.1304], ["N", 1.0, 0.3333, 0.1304], ["Ga", 0.1667, 0.6667, 0.1742], ["Ga", 0.3333, 1.0, 0.1742], ["Ga", 0.1667, 0.1667, 0.1742], ["Ga", 0.3333, 0.5, 0.1742], ["Ga", 0.5, 0.8333, 0.1742], ["Ga", 0.5, 0.3333, 0.1742], ["Ga", 0.6667, 0.6667, 0.1742], ["Ga", 0.8333, 1.0, 0.1742], ["Ga", 0.6667, 0.1667, 0.1742], ["Ga", 0.8333, 0.5, 0.1742], ["Ga", 0.0, 0.8333, 0.1742], ["Ga", 1.0, 0.3333, 0.1742], ["N", 0.0, 0.5, 0.1885], ["N", 0.1667, 0.8333, 0.1885], ["N", 0.0, 0.0, 0.1885], ["N", 0.1667, 0.3333, 0.1885], ["N", 0.3333, 0.6667, 0.1885], ["N", 0.3333, 0.1667, 0.1885], ["N", 0.5, 0.5, 0.1885], ["N", 0.6667, 0.8333, 0.1885], ["N", 0.5, 0.0, 0.1885], ["N", 0.6667, 0.3333, 0.1885], ["N", 0.8333, 0.6667, 0.1885], ["N", 0.8333, 0.1667, 0.1885], ["Ga", 0.0, 0.5, 0.2322], ["Ga", 0.1667, 0.8333, 0.2322], ["Ga", 0.0, 0.0, 0.2322], ["Ga", 0.1667, 0.3333, 0.2322], ["Ga", 0.3333, 0.6667, 0.2322], ["Ga", 0.3333, 0.1667, 0.2322], ["Ga", 0.5, 0.5, 0.2322], ["Ga", 0.6667, 0.8333, 0.2322], ["Ga", 0.5, 0.0, 0.2322], ["Ga", 0.6667, 0.3333, 0.2322], ["Ga", 0.8333, 0.6667, 0.2322], ["Ga", 0.8333, 0.1667, 0.2322], ["N", 0.1667, 0.6667, 0.2466], ["N", 0.3333, 1.0, 0.2466], ["N", 0.1667, 0.1667, 0.2466], ["N", 0.3333, 0.5, 0.2466], ["N", 0.5, 0.8333, 0.2466], ["N", 0.5, 0.3333, 0.2466], ["N", 0.6667, 0.6667, 0.2466], ["N", 0.8333, 1.0, 0.2466], ["N", 0.6667, 0.1667, 0.2466], ["N", 0.8333, 0.5, 0.2466], ["N", 0.0, 0.8333, 0.2466], ["N", 1.0, 0.3333, 0.2466], ["H", 0.3333, 1.0, 0.2694], ["H", 0.1667, 0.1667, 0.2694], ["H", 0.3333, 0.5, 0.2694], ["H", 0.5, 0.8333, 0.2694], ["H", 0.6667, 0.6667, 0.2694], ["H", 0.6667, 0.1667, 0.2694], ["H", 0.8333, 0.5, 0.2694], ["H", 0.0, 0.8333, 0.2694], ["H", 1.0, 0.3333, 0.2694], ["Hf", 0.8339, 0.4228, 0.7529], ["O", 0.8012, 0.6517, 0.6681], ["O", 0.0124, 0.0445, 0.858], ["O", 0.4716, 0.4234, 0.7269], ["O", 0.7093, 0.4713, 0.8555], ["Hf", 0.9702, 0.3316, 0.8104], ["Hf", 0.7093, 0.0376, 0.9366], ["O", 0.8246, 0.1823, 0.9635], ["O", 0.116, 0.3427, 0.8952], ["O", 0.3523, 0.7407, 0.7221], ["O", 0.6012, 0.5351, 0.815], ["O", 0.3037, 0.9108, 0.767], ["Hf", 0.1009, 0.5062, 0.8756], ["O", 0.6881, 0.2326, 0.7702], ["O", 0.4505, 0.6219, 0.7776], ["O", 0.3475, 0.4094, 0.8286], ["Zr", 0.1385, 0.97, 0.6914], ["O", 0.5507, 0.8308, 0.9142], ["O", 0.7715, 0.776, 0.8883], ["O", 0.7957, 0.1205, 0.8054], ["O", 0.144, 0.461, 0.8318], ["O", 0.2797, 0.3313, 0.7744], ["O", 0.6239, 0.3367, 0.6651], ["O", 0.7206, 0.8728, 0.9601], ["O", 0.3514, 0.6527, 0.9592], ["Hf", 0.65, 0.5345, 0.6963], ["O", 0.1478, 0.0475, 0.7829], ["O", 0.4611, 0.4654, 0.9575], ["O", 0.2065, 0.8225, 0.9594], ["O", 0.8227, 0.2133, 0.6684], ["O", 0.3961, 0.9809, 0.8216], ["Hf", 0.3688, 0.8041, 0.9299], ["Hf", 0.7483, 0.3248, 0.8775], ["Hf", 0.503, 0.4642, 0.7725], ["O", 0.6896, 0.7062, 0.718], ["Hf", 0.6077, 0.8117, 0.8725], ["O", 0.8565, 0.8037, 0.8247], ["Hf", 0.8469, 0.8314, 0.9327], ["O", 0.7651, 0.9947, 0.8524], ["O", 0.8835, 0.0016, 0.7706], ["Hf", 0.2671, 0.2136, 0.8122], ["O", 0.5235, 0.0186, 0.6687], ["Hf", 0.5993, 0.011, 0.8263], ["O", 0.0281, 0.8624, 0.9087], ["O", 0.0656, 0.1967, 0.8097], ["Hf", 0.5048, 0.4344, 0.8581], ["O", 0.8752, 0.0257, 0.9164], ["O", 0.5128, 0.9725, 0.9575], ["Hf", 0.8103, 0.5901, 0.8145], ["Hf", 0.8197, 0.9003, 0.7043], ["Hf", 0.4764, 0.1081, 0.7671], ["O", 0.326, 0.9551, 0.9079], ["Hf", 0.9388, 0.1593, 0.8828], ["O", 0.5377, 0.8016, 0.8261], ["Hf", 0.2971, 0.4686, 0.9297], ["O", 0.1642, 0.8299, 0.7189], ["O", 0.8929, 0.458, 0.8001], ["O", 0.7192, 0.417, 0.7166], ["O", 0.1505, 0.8156, 0.6655], ["O", 0.4139, 0.4016, 0.9029], ["Hf", 0.4128, 0.0604, 0.8664], ["O", 0.2499, 0.6931, 0.8531], ["Hf", 0.651, 0.2179, 0.6934], ["O", 0.6203, 0.1866, 0.8454], ["Hf", 0.8942, 0.0023, 0.8168], ["O", 0.0251, 0.7354, 0.7898], ["Hf", 0.4946, 0.3189, 0.9349], ["O", 0.9318, 0.116, 0.7191], ["O", 0.4702, 0.474, 0.6696], ["O", 0.5128, 0.9435, 0.869], ["O", 0.0413, 0.5021, 0.6683], ["O", 0.7654, 0.1702, 0.9012], ["Zr", 0.9991, 0.329, 0.699], ["O", 0.1736, 0.3558, 0.7225], ["O", 0.3826, 0.2214, 0.8494], ["O", 0.6498, 0.3427, 0.9588], ["O", 0.8221, 0.676, 0.9576], ["O", 0.4767, 0.6083, 0.8644], ["O", 0.4981, 0.1177, 0.7236], ["O", 0.9744, 0.967, 0.6691], ["O", 0.1899, 0.9365, 0.8534], ["Zr", 0.1038, 0.8755, 0.7589], ["O", 0.9899, 0.6815, 0.8455], ["Zr", 0.5109, 0.8526, 0.6896], ["O", 0.1495, 0.3159, 0.6683], ["Hf", 0.1892, 0.7886, 0.8243], ["O", 0.2512, 0.6119, 0.9085], ["O", 0.3335, 0.154, 0.956], ["Hf", 0.3043, 0.3183, 0.697], ["O", 0.7311, 0.5243, 0.77], ["O", 0.2642, 0.6867, 0.7957], ["O", 0.3332, 0.7008, 0.6675], ["O", 0.9708, 0.2915, 0.7653], ["O", 0.2909, 0.1526, 0.6688], ["Hf", 0.4071, 0.7746, 0.7651], ["Hf", 0.1876, 0.9638, 0.937], ["O", 0.808, 0.2549, 0.7227], ["Zr", 0.0937, 0.1878, 0.755], ["O", 0.6674, 0.8459, 0.668], ["Hf", 0.9764, 0.8417, 0.8649], ["O", 0.5629, 0.9697, 0.7766], ["O", 0.5491, 0.2506, 0.8971], ["O", 0.2102, 0.1358, 0.7229], ["O", 0.0247, 0.5172, 0.7248], ["O", 0.4472, 0.256, 0.7866], ["O", 0.1664, 0.3454, 0.9585], ["O", 0.9299, 0.4862, 0.8924], ["Hf", 0.1635, 0.6729, 0.696], ["O", 0.6582, 0.9403, 0.7225], ["Zr", 0.7742, 0.0996, 0.7558], ["Zr", 0.3592, 0.6018, 0.8247], ["O", 0.9088, 0.2983, 0.8548], ["O", 0.027, 0.9691, 0.9597], ["O", 0.9788, 0.8902, 0.7248]]}, "structure_after_r2scan": {"lattice_angstrom": [[9.567, 5.524, 0.0], [-9.567, 5.524, 0.0], [0.0, 0.0, 44.732]], "sites_fractional": [["Ga", 0.0021, 0.5001, 0.628], ["Ga", 0.1626, 0.8311, 0.6248], ["Ga", 0.9944, 0.9991, 0.6275], ["Ga", 0.1615, 0.3315, 0.6274], ["Ga", 0.3298, 0.6694, 0.6267], ["Ga", 0.3288, 0.1679, 0.6277], ["Ga", 0.494, 0.4988, 0.6281], ["Ga", 0.6672, 0.8348, 0.6264], ["Ga", 0.5007, 0.0056, 0.6264], ["Ga", 0.6614, 0.3383, 0.6254], ["Ga", 0.8309, 0.6668, 0.6283], ["Ga", 0.83, 0.1744, 0.6283], ["N", 0.1644, 0.6664, 0.6118], ["N", 0.3321, 0.0021, 0.6134], ["N", 0.1614, 0.1647, 0.6129], ["N", 0.3291, 0.5014, 0.6137], ["N", 0.4999, 0.8367, 0.6131], ["N", 0.4919, 0.3338, 0.612], ["N", 0.662, 0.6655, 0.6133], ["N", 0.8313, 0.0057, 0.6138], ["N", 0.6642, 0.1711, 0.6123], ["N", 0.8353, 0.5018, 0.6135], ["N", 0.9954, 0.8337, 0.6126], ["N", 0.9981, 0.3339, 0.6126], ["Ga", 0.1661, 0.6659, 0.5688], ["Ga", 0.3337, 0.001, 0.5693], ["Ga", 0.1659, 0.1664, 0.5695], ["Ga", 0.3329, 0.5, 0.5697], ["Ga", 0.5, 0.8338, 0.5693], ["Ga", 0.4984, 0.3333, 0.569], ["Ga", 0.6659, 0.666, 0.5696], ["Ga", 0.8336, 0.0015, 0.5697], ["Ga", 0.6669, 0.1673, 0.569], ["Ga", 0.8346, 0.5008, 0.5697], ["Ga", 0.9987, 0.8332, 0.5692], ["Ga", 0.9998, 0.3335, 0.5694], ["N", 0.0, 0.5, 0.5549], ["N", 0.1667, 0.8333, 0.5549], ["N", 0.0, 0.0, 0.5549], ["N", 0.1667, 0.3333, 0.5549], ["N", 0.3333, 0.6667, 0.5549], ["N", 0.3333, 0.1667, 0.5549], ["N", 0.5, 0.5, 0.5549], ["N", 0.6667, 0.8333, 0.5549], ["N", 0.5, 0.0, 0.5549], ["N", 0.6667, 0.3333, 0.5549], ["N", 0.8333, 0.6667, 0.5549], ["N", 0.8333, 0.1667, 0.5549], ["Ga", 0.0, 0.5, 0.5111], ["Ga", 0.1667, 0.8333, 0.5111], ["Ga", 0.0, 0.0, 0.5111], ["Ga", 0.1667, 0.3333, 0.5111], ["Ga", 0.3333, 0.6667, 0.5111], ["Ga", 0.3333, 0.1667, 0.5111], ["Ga", 0.5, 0.5, 0.5111], ["Ga", 0.6667, 0.8333, 0.5111], ["Ga", 0.5, 0.0, 0.5111], ["Ga", 0.6667, 0.3333, 0.5111], ["Ga", 0.8333, 0.6667, 0.5111], ["Ga", 0.8333, 0.1667, 0.5111], ["N", 0.1667, 0.6667, 0.4968], ["N", 0.3333, 1.0, 0.4968], ["N", 0.1667, 0.1667, 0.4968], ["N", 0.3333, 0.5, 0.4968], ["N", 0.5, 0.8333, 0.4968], ["N", 0.5, 0.3333, 0.4968], ["N", 0.6667, 0.6667, 0.4968], ["N", 0.8333, 1.0, 0.4968], ["N", 0.6667, 0.1667, 0.4968], ["N", 0.8333, 0.5, 0.4968], ["N", 0.0, 0.8333, 0.4968], ["N", 1.0, 0.3333, 0.4968], ["Ga", 0.1667, 0.6667, 0.4531], ["Ga", 0.3333, 1.0, 0.4531], ["Ga", 0.1667, 0.1667, 0.4531], ["Ga", 0.3333, 0.5, 0.4531], ["Ga", 0.5, 0.8333, 0.4531], ["Ga", 0.5, 0.3333, 0.4531], ["Ga", 0.6667, 0.6667, 0.4531], ["Ga", 0.8333, 1.0, 0.4531], ["Ga", 0.6667, 0.1667, 0.4531], ["Ga", 0.8333, 0.5, 0.4531], ["Ga", 0.0, 0.8333, 0.4531], ["Ga", 1.0, 0.3333, 0.4531], ["N", 0.0, 0.5, 0.4387], ["N", 0.1667, 0.8333, 0.4387], ["N", 0.0, 0.0, 0.4387], ["N", 0.1667, 0.3333, 0.4387], ["N", 0.3333, 0.6667, 0.4387], ["N", 0.3333, 0.1667, 0.4387], ["N", 0.5, 0.5, 0.4387], ["N", 0.6667, 0.8333, 0.4387], ["N", 0.5, 0.0, 0.4387], ["N", 0.6667, 0.3333, 0.4387], ["N", 0.8333, 0.6667, 0.4387], ["N", 0.8333, 0.1667, 0.4387], ["Ga", 0.0, 0.5, 0.395], ["Ga", 0.1667, 0.8333, 0.395], ["Ga", 0.0, 0.0, 0.395], ["Ga", 0.1667, 0.3333, 0.395], ["Ga", 0.3333, 0.6667, 0.395], ["Ga", 0.3333, 0.1667, 0.395], ["Ga", 0.5, 0.5, 0.395], ["Ga", 0.6667, 0.8333, 0.395], ["Ga", 0.5, 0.0, 0.395], ["Ga", 0.6667, 0.3333, 0.395], ["Ga", 0.8333, 0.6667, 0.395], ["Ga", 0.8333, 0.1667, 0.395], ["N", 0.1667, 0.6667, 0.3807], ["N", 0.3333, 1.0, 0.3807], ["N", 0.1667, 0.1667, 0.3807], ["N", 0.3333, 0.5, 0.3807], ["N", 0.5, 0.8333, 0.3807], ["N", 0.5, 0.3333, 0.3807], ["N", 0.6667, 0.6667, 0.3807], ["N", 0.8333, 1.0, 0.3807], ["N", 0.6667, 0.1667, 0.3807], ["N", 0.8333, 0.5, 0.3807], ["N", 0.0, 0.8333, 0.3807], ["N", 1.0, 0.3333, 0.3807], ["H", 0.3333, 1.0, 0.3579], ["H", 0.1667, 0.1667, 0.3579], ["H", 0.3333, 0.5, 0.3579], ["H", 0.5, 0.8333, 0.3579], ["H", 0.6667, 0.6667, 0.3579], ["H", 0.6667, 0.1667, 0.3579], ["H", 0.8333, 0.5, 0.3579], ["H", 0.0, 0.8333, 0.3579], ["H", 1.0, 0.3333, 0.3579], ["Ga", 0.002, 0.4972, 0.0068], ["Ga", 0.1709, 0.8286, 0.0009], ["Ga", 0.0048, 0.9972, 1.0], ["Ga", 0.17, 0.3338, 0.9988], ["Ga", 0.3419, 0.6636, 1.0], ["Ga", 0.3366, 0.1671, 0.9999], ["Ga", 0.4988, 0.4977, 0.9985], ["Ga", 0.6746, 0.8355, 0.9996], ["Ga", 0.5052, 0.9986, 0.999], ["Ga", 0.6685, 0.3315, 0.999], ["Ga", 0.8337, 0.6659, 0.9976], ["Ga", 0.8359, 0.1668, 0.0028], ["N", 0.1723, 0.6635, 0.0143], ["N", 0.3372, 0.9995, 0.0135], ["N", 0.17, 0.1669, 0.0135], ["N", 0.3351, 0.4973, 0.0149], ["N", 0.5055, 0.8331, 0.0142], ["N", 0.5013, 0.3326, 0.0141], ["N", 0.6666, 0.6641, 0.0133], ["N", 0.8413, 0.001, 0.0153], ["N", 0.6656, 0.1661, 0.0151], ["N", 0.8356, 0.5001, 0.0136], ["N", 0.0035, 0.8282, 0.0143], ["N", 0.0053, 0.3334, 0.0156], ["Ga", 0.1691, 0.6677, 0.0587], ["Ga", 0.3348, 0.0009, 0.0576], ["Ga", 0.1671, 0.1668, 0.0575], ["Ga", 0.3339, 0.4995, 0.0578], ["Ga", 0.5014, 0.8338, 0.0576], ["Ga", 0.4997, 0.3336, 0.0575], ["Ga", 0.666, 0.6661, 0.0571], ["Ga", 0.8343, 0.9994, 0.0583], ["Ga", 0.6654, 0.1665, 0.0581], ["Ga", 0.8316, 0.5003, 0.0581], ["Ga", 0.9998, 0.8324, 0.0577], ["Ga", 0.0013, 0.3321, 0.0591], ["N", 0.0, 0.5, 0.0724], ["N", 0.1667, 0.8333, 0.0724], ["N", 0.0, 0.0, 0.0724], ["N", 0.1667, 0.3333, 0.0724], ["N", 0.3333, 0.6667, 0.0724], ["N", 0.3333, 0.1667, 0.0724], ["N", 0.5, 0.5, 0.0724], ["N", 0.6667, 0.8333, 0.0724], ["N", 0.5, 0.0, 0.0724], ["N", 0.6667, 0.3333, 0.0724], ["N", 0.8333, 0.6667, 0.0724], ["N", 0.8333, 0.1667, 0.0724], ["Ga", 0.0, 0.5, 0.1161], ["Ga", 0.1667, 0.8333, 0.1161], ["Ga", 0.0, 0.0, 0.1161], ["Ga", 0.1667, 0.3333, 0.1161], ["Ga", 0.3333, 0.6667, 0.1161], ["Ga", 0.3333, 0.1667, 0.1161], ["Ga", 0.5, 0.5, 0.1161], ["Ga", 0.6667, 0.8333, 0.1161], ["Ga", 0.5, 0.0, 0.1161], ["Ga", 0.6667, 0.3333, 0.1161], ["Ga", 0.8333, 0.6667, 0.1161], ["Ga", 0.8333, 0.1667, 0.1161], ["N", 0.1667, 0.6667, 0.1304], ["N", 0.3333, 1.0, 0.1304], ["N", 0.1667, 0.1667, 0.1304], ["N", 0.3333, 0.5, 0.1304], ["N", 0.5, 0.8333, 0.1304], ["N", 0.5, 0.3333, 0.1304], ["N", 0.6667, 0.6667, 0.1304], ["N", 0.8333, 1.0, 0.1304], ["N", 0.6667, 0.1667, 0.1304], ["N", 0.8333, 0.5, 0.1304], ["N", 0.0, 0.8333, 0.1304], ["N", 1.0, 0.3333, 0.1304], ["Ga", 0.1667, 0.6667, 0.1742], ["Ga", 0.3333, 1.0, 0.1742], ["Ga", 0.1667, 0.1667, 0.1742], ["Ga", 0.3333, 0.5, 0.1742], ["Ga", 0.5, 0.8333, 0.1742], ["Ga", 0.5, 0.3333, 0.1742], ["Ga", 0.6667, 0.6667, 0.1742], ["Ga", 0.8333, 1.0, 0.1742], ["Ga", 0.6667, 0.1667, 0.1742], ["Ga", 0.8333, 0.5, 0.1742], ["Ga", 0.0, 0.8333, 0.1742], ["Ga", 1.0, 0.3333, 0.1742], ["N", 0.0, 0.5, 0.1885], ["N", 0.1667, 0.8333, 0.1885], ["N", 0.0, 0.0, 0.1885], ["N", 0.1667, 0.3333, 0.1885], ["N", 0.3333, 0.6667, 0.1885], ["N", 0.3333, 0.1667, 0.1885], ["N", 0.5, 0.5, 0.1885], ["N", 0.6667, 0.8333, 0.1885], ["N", 0.5, 0.0, 0.1885], ["N", 0.6667, 0.3333, 0.1885], ["N", 0.8333, 0.6667, 0.1885], ["N", 0.8333, 0.1667, 0.1885], ["Ga", 0.0, 0.5, 0.2322], ["Ga", 0.1667, 0.8333, 0.2322], ["Ga", 0.0, 0.0, 0.2322], ["Ga", 0.1667, 0.3333, 0.2322], ["Ga", 0.3333, 0.6667, 0.2322], ["Ga", 0.3333, 0.1667, 0.2322], ["Ga", 0.5, 0.5, 0.2322], ["Ga", 0.6667, 0.8333, 0.2322], ["Ga", 0.5, 0.0, 0.2322], ["Ga", 0.6667, 0.3333, 0.2322], ["Ga", 0.8333, 0.6667, 0.2322], ["Ga", 0.8333, 0.1667, 0.2322], ["N", 0.1667, 0.6667, 0.2466], ["N", 0.3333, 1.0, 0.2466], ["N", 0.1667, 0.1667, 0.2466], ["N", 0.3333, 0.5, 0.2466], ["N", 0.5, 0.8333, 0.2466], ["N", 0.5, 0.3333, 0.2466], ["N", 0.6667, 0.6667, 0.2466], ["N", 0.8333, 1.0, 0.2466], ["N", 0.6667, 0.1667, 0.2466], ["N", 0.8333, 0.5, 0.2466], ["N", 0.0, 0.8333, 0.2466], ["N", 1.0, 0.3333, 0.2466], ["H", 0.3333, 1.0, 0.2694], ["H", 0.1667, 0.1667, 0.2694], ["H", 0.3333, 0.5, 0.2694], ["H", 0.5, 0.8333, 0.2694], ["H", 0.6667, 0.6667, 0.2694], ["H", 0.6667, 0.1667, 0.2694], ["H", 0.8333, 0.5, 0.2694], ["H", 0.0, 0.8333, 0.2694], ["H", 1.0, 0.3333, 0.2694], ["Hf", 0.8411, 0.4304, 0.7531], ["O", 0.8056, 0.6556, 0.6682], ["O", 0.0207, 0.0542, 0.8581], ["O", 0.477, 0.4282, 0.727], ["O", 0.7161, 0.4794, 0.8558], ["Hf", 0.9771, 0.3397, 0.8104], ["Hf", 0.7148, 0.0435, 0.9363], ["O", 0.8274, 0.1874, 0.9637], ["O", 0.1234, 0.3502, 0.8955], ["O", 0.3568, 0.7465, 0.7224], ["O", 0.6088, 0.5449, 0.8151], ["O", 0.3107, 0.9205, 0.7673], ["Hf", 0.1071, 0.5135, 0.8754], ["O", 0.695, 0.2398, 0.7704], ["O", 0.4566, 0.631, 0.7781], ["O", 0.3554, 0.419, 0.8283], ["Zr", 0.1426, 0.9743, 0.6918], ["O", 0.5568, 0.8389, 0.9143], ["O", 0.778, 0.7847, 0.8884], ["O", 0.8038, 0.129, 0.8055], ["O", 0.1516, 0.471, 0.8314], ["O", 0.2861, 0.339, 0.7745], ["O", 0.6284, 0.3415, 0.6653], ["O", 0.725, 0.8769, 0.96], ["O", 0.3558, 0.6588, 0.9592], ["Hf", 0.6543, 0.5387, 0.6964], ["O", 0.1531, 0.0554, 0.7838], ["O", 0.4644, 0.4698, 0.9577], ["O", 0.2092, 0.8266, 0.9596], ["O", 0.8262, 0.2166, 0.6684], ["O", 0.4047, 0.9913, 0.8218], ["Hf", 0.3742, 0.81, 0.9295], ["Hf", 0.756, 0.3334, 0.8779], ["Hf", 0.5091, 0.4727, 0.7726], ["O", 0.6956, 0.711, 0.7184], ["Hf", 0.615, 0.8212, 0.8724], ["O", 0.865, 0.8129, 0.8249], ["Hf", 0.8525, 0.8371, 0.9324], ["O", 0.7738, 0.0049, 0.8528], ["O", 0.8907, 0.0103, 0.7708], ["Hf", 0.2741, 0.2221, 0.8125], ["O", 0.5279, 0.0231, 0.6688], ["Hf", 0.6075, 0.0209, 0.8262], ["O", 0.0339, 0.8692, 0.9088], ["O", 0.0727, 0.2061, 0.81], ["Hf", 0.5124, 0.4446, 0.8578], ["O", 0.8825, 0.0334, 0.9168], ["O", 0.5177, 0.9775, 0.9578], ["Hf", 0.8178, 0.5985, 0.8144], ["Hf", 0.8243, 0.9049, 0.7047], ["Hf", 0.4842, 0.1179, 0.7673], ["O", 0.3321, 0.9618, 0.9084], ["Hf", 0.9449, 0.1665, 0.883], ["O", 0.5477, 0.8117, 0.8266], ["Hf", 0.3005, 0.4735, 0.9292], ["O", 0.169, 0.8359, 0.7192], ["O", 0.8993, 0.4655, 0.8003], ["O", 0.7253, 0.4227, 0.7167], ["O", 0.1543, 0.8204, 0.6657], ["O", 0.4212, 0.4096, 0.9029], ["Hf", 0.4212, 0.0695, 0.8666], ["O", 0.2573, 0.7026, 0.8535], ["Hf", 0.6579, 0.2239, 0.6935], ["O", 0.6293, 0.1954, 0.8458], ["Hf", 0.9022, 0.0111, 0.8168], ["O", 0.0329, 0.7436, 0.79], ["Hf", 0.4987, 0.3241, 0.9349], ["O", 0.9369, 0.1222, 0.7194], ["O", 0.474, 0.4784, 0.6697], ["O", 0.5206, 0.9532, 0.8693], ["O", 0.0457, 0.5065, 0.6685], ["O", 0.7733, 0.1788, 0.9017], ["Zr", 0.0047, 0.3335, 0.6991], ["O", 0.1791, 0.3626, 0.7226], ["O", 0.392, 0.2315, 0.8496], ["O", 0.6523, 0.3481, 0.9593], ["O", 0.8275, 0.6817, 0.9576], ["O", 0.4832, 0.6175, 0.8647], ["O", 0.5058, 0.125, 0.7239], ["O", 0.9781, 0.9709, 0.6693], ["O", 0.1981, 0.9457, 0.8538], ["Zr", 0.1111, 0.885, 0.7593], ["O", 0.9979, 0.6899, 0.8456], ["Zr", 0.5148, 0.8575, 0.6899], ["O", 0.1522, 0.317, 0.6684], ["Hf", 0.1972, 0.797, 0.8244], ["O", 0.2567, 0.6183, 0.9085], ["O", 0.3377, 0.1589, 0.9562], ["Hf", 0.3087, 0.3228, 0.6973], ["O", 0.7379, 0.5316, 0.7702], ["O", 0.274, 0.6984, 0.7961], ["O", 0.3376, 0.7055, 0.6676], ["O", 0.9772, 0.2999, 0.7655], ["O", 0.2954, 0.1559, 0.669], ["Hf", 0.4136, 0.7836, 0.765], ["Hf", 0.1925, 0.9682, 0.937], ["O", 0.8144, 0.262, 0.7228], ["Zr", 0.1, 0.1971, 0.7554], ["O", 0.6702, 0.8488, 0.6683], ["Hf", 0.9857, 0.8511, 0.8647], ["O", 0.5693, 0.9774, 0.7769], ["O", 0.5564, 0.2556, 0.8978], ["O", 0.2144, 0.1418, 0.7233], ["O", 0.0301, 0.5238, 0.725], ["O", 0.4542, 0.265, 0.7868], ["O", 0.1713, 0.3511, 0.9585], ["O", 0.9381, 0.4935, 0.8932], ["Hf", 0.168, 0.6788, 0.6964], ["O", 0.6626, 0.9454, 0.7228], ["Zr", 0.7804, 0.1067, 0.7559], ["Zr", 0.368, 0.6117, 0.8247], ["O", 0.9182, 0.308, 0.8552], ["O", 0.0328, 0.9745, 0.96], ["O", 0.9839, 0.897, 0.7252]]}, "definitions": "The barrier for holes is the channel's valence edge less the insulator's, and that for electrons is the insulator's conduction edge less the channel's. By our own rule, the glass's valence edge passes over one filled level for every 20 anions, which in oxides usually puts it 0.2 to 0.7 eV under the highest, and with nitrogen can put it further. Its conduction edge passes over up to as many empty levels that are spread over fewer than ten atoms.", "notes_on_the_results": {"known_limit": "Against 12 measured cases on GaN and SiC, ten of this method's conduction edges were within about 0.8 eV, as often high as low. MgO's was about 3 eV too low, and that of an oxide of Al and Ti 1.5 eV too high. So a change in the barrier for electrons between insulators was no better than predicting none. "}, "run_times": ["r²SCAN and HSE06 on the channel's crystal (4 atoms): 11 s on 16 vCPUs (Intel Xeon).", "melt, quench and vibrations of the glass with PET-MAD, 6 runs (105 atoms): 1,433 to 2,146 s each on 4 vCPUs (AMD EPYC).", "r²SCAN relaxation of the glass in the DFT code, 6 runs (105 atoms): 159 to 619 s each on 16 vCPUs (AMD EPYC, Intel Xeon).", "levels of the glass in the DFT code, once with HSE06 and twice with dielectric-dependent PBE0, 6 runs (105 atoms): 418 to 557 s each on 16 vCPUs (AMD EPYC).", "melt and quench of the insulator on the channel with PET-MAD, 10 runs (282 atoms): 700 to 2,130 s each on 16 vCPUs (AMD EPYC, Intel Xeon).", "r²SCAN relaxation of the stack in the DFT code, 10 runs (372 atoms): 416 to 819 s each on 16 vCPUs (AMD EPYC, Intel Xeon)."]}